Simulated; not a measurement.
{"formula": "KHSeO3", "space_group": "P-1", "property": "relaxed structure and formation energy", "method": {"name": "r²SCAN", "program": "dft", "known_error": "On oxides and halides in our tests, it missed measured formation enthalpies by 0.07 eV per atom and volumes by 1% on average. Its competing phases and elements may have used one too. Put on one zero, their energies agreed within 0.13 meV per atom in nine of ten, but about one magnetic run in fifty ended in another state."}, "notes": ["A learned potential took the relaxation's first steps, and DFT finished it. No distortion of lower symmetry was looked for, except any that an order of spins or orbitals brings, so the crystal may be unstable against one.", "The hull is built from a list of measured and predicted phases of these elements, in the same method. Most of those were relaxed by a learned potential and then loosely by DFT, which in a few left the potential's cell as it was.", "A label such as O1 counts that element's sites, in the structure's order.", "The formation energy is relative to bcc K, H₂ molecules, trigonal Se and O₂ molecules.", "Our list of phases has no other structure of this formula, so none was compared.", "The gap in r²SCAN is typically 20 to 30% too narrow, by our tests."], "structure": {"cell": {"a": 5.001, "b": 5.723, "c": 6.697, "alpha": 109.57, "beta": 107.19, "gamma": 91.27}, "sites": [["K", "2i", 0.1401, 0.3606, 0.2755], ["H", "2i", 0.2391, 0.8992, 0.4524], ["Se", "2i", 0.4439, 0.1764, 0.8251], ["O", "2i", 0.2226, 0.8471, 0.1795], ["O", "2i", 0.2625, 0.8876, 0.602], ["O", "2i", 0.3449, 0.3955, 0.7177]], "relaxed_in": "r²SCAN", "before_relaxation": {"source": "a calculated one from the Materials Project", "space_group": "P-1", "cell": {"a": 5.204, "b": 5.852, "c": 6.821, "alpha": 109.06, "beta": 107.93, "gamma": 91.29}, "sites": [["K", "2i", 0.1371, 0.3568, 0.2741], ["H", "2i", 0.242, 0.899, 0.4526], ["Se", "2i", 0.4486, 0.1785, 0.822], ["O", "2i", 0.2271, 0.8474, 0.186], ["O", "2i", 0.2621, 0.8926, 0.6032], ["O", "2i", 0.3488, 0.3985, 0.7167]]}}, "values": {"formation_energy_eV_per_atom": -1.288, "energy_above_hull_meV_per_atom": 0, "cohesive_energy_eV_per_atom": 3.66, "band_gap_eV": 4.79, "gap_is_direct": false, "least_direct_gap_eV": 4.97, "density_g_per_cm3": 3.25, "volume_Å3_per_atom": 14.25, "magnetic_order": "none", "dimensions_of_bonding": 3, "is_polar": false, "nearest_neighbours_Å": {"H–O": 1.0, "Se–O": 1.66, "K–O": 2.77}, "neighbours": {"K": "9 O at 2.77 to 3.34 Å, 1 K at 3.60 Å and 4 Se at 3.63 to 3.74 Å [3 more Se at 3.93 to 4.05 Å]", "H": "1 O at 1.00 Å, facing 1 O at 1.73 Å (O–H···O 166°)", "Se": "3 O (1 at 1.66, 1 at 1.68 and 1 at 1.81 Å) and 4 K at 3.63 to 3.74 Å", "O1": "1 Se at 1.68 Å and 3 K (2 at 2.86 and 1 at 3.10 Å)", "O2": "1 H at 1.00 Å, 1 Se at 1.81 Å and 3 K (1 at 2.89, 1 at 2.99 and 1 at 3.34 Å)", "O3": "1 Se at 1.66 Å and 3 K (1 at 2.77, 1 at 2.83 and 1 at 2.88 Å)"}, "lowest_mixture_of_other_formulas": [{"formula": "K2Se2O5", "space_group": "Pbca", "share_of_atoms": 0.75, "formation_energy_eV_per_atom": -1.367, "structure_is_from": "the Materials Project"}, {"formula": "H2O", "space_group": "Cmc2_1", "share_of_atoms": 0.25, "formation_energy_eV_per_atom": -1.045, "structure_is_from": "the Materials Project"}], "energy_above_that_mixture_meV_per_atom": -2}, "measured": ["Measured on KHSeO3 (phase not stated): formation enthalpy -773.49 kJ/mol (polycrystal, 298.15 K, solution calorimetry).", "Measured on KHSeO3 (phase not stated): formation enthalpy -1.3361 eV/atom (polycrystal, 298.15 K, solution calorimetry)."], "notes_on_the_results": {"notes": ["The relaxed crystal is itself among the listed phases, one from the Materials Project, and the Materials Project or the COD lists a sample in its space group.", "No moments survive from a start with parallel spins.", "The band gap is indirect, from a point near k = (−0.31, 0.45, 0.11) to a point near k = (0.43, 0.14, −0.03). The least direct gap lies at a point near k = (0.37, 0.2, −0.01). Here k is in the reciprocal axes of the conventional cell."]}, "run_times": {"relaxation_and_ground_state": ["r²SCAN single point (12 atoms, 60 k-points, spin-polarised): 12 s on 4 vCPUs (AMD EPYC).", "r²SCAN single point (12 atoms, 240 k-points): 10 s on 16 vCPUs (AMD EPYC).", "r²SCAN relaxation (12 atoms, 60 k-points, 8 steps): 10 s on 16 vCPUs (AMD EPYC).", "r²SCAN single point with band energies (12 atoms, 60 k-points, bands at 204 k-points): 8 s on 16 vCPUs (AMD EPYC).", "r²SCAN single point with band energies, 2 runs (12 atoms, 60 k-points): 7 s (bands at 15 k-points) and 11 s (bands at 31 k-points) on 4 vCPUs (AMD EPYC).", "Together these used 9.5 vCPU-minutes."]}}